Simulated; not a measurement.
{"formula": "NbFe2B", "space_group": "Cmcm", "property": "plasma frequency and Fermi velocity", "method": {"name": "r²SCAN", "program": "The DFT code and BoltzTraP2 26.3.1", "known_error": "In our tests on 28 metals, its plasma frequencies missed the measured ones by 13% in the median and were mostly too high, most of all in the magnets Fe and FeSn, at 1.7 and 2.6 times the measured."}, "notes": ["BoltzTraP2 interpolated the bands from 3528 irreducible k-points. The sums over the Fermi surface are at 300 K, without spin–orbit coupling. The plasma frequency is Drude's, unscreened. All electrons are taken to have one mean free path λ, which isn't calculated. Correlations that make electrons heavier are left out.", "These are the figures of the magnetic order that is given, and can change much with that order.", "The remaining notes are on the crystal's structure and ground state.", "r²SCAN puts the magnetic metals Cr, Fe and Co too low in energy beside many of their compounds, so one that has been made can seem unstable, most of all where that element is among its competing phases.", "r²SCAN can give a metal moments that are too large, or that the real one lacks, and can choose the wrong order."], "caution": "The crystal's structure or ground state is in some doubt; see the notes after the results.", "structure": {"cell": {"a": 3.097, "b": 8.785, "c": 6.589}, "sites": [["Nb", "4c", 0, 0.0541, 0.25], ["Fe", "8f", 0, 0.3478, 0.0543], ["B", "4c", 0, 0.7693, 0.25]], "relaxed_in": "r²SCAN", "starting_structure": "a calculated one from the Alexandria database"}, "values": {"plasma_frequency_eV": 2.21, "rms_fermi_velocity_1e5_m_per_s": 1.81, "resistivity_times_mean_free_path_1e-16_ohm_m2": 19.6, "lowest_plasma_frequency_eV": 1.52, "highest_plasma_frequency_eV": 2.76, "resistivity_times_mean_free_path_along_best_axis_1e-16_ohm_m2": 12.5, "resistivity_times_mean_free_path_along_worst_axis_1e-16_ohm_m2": 35.8}, "ground_state": {"method": "r²SCAN", "program": "dft", "energy_above_hull_meV_per_atom": 111, "magnetic_order": "antiferromagnetic"}, "notes_on_the_results": {"notes": ["The plasma frequency is 2.76 eV along c, 2.17 along a and 1.52 along b, with a root mean square of 2.21. On their own k-mesh, these sums have 0.64 states per eV and atom at the Fermi level.", "The resistivity times λ is 12.5 × 10⁻¹⁶ Ω m² along c, 22.1 along a and 35.8 along b, with a harmonic mean of 19.6.", "The remaining notes are on the crystal's structure and ground state.", "Against the structure on which the magnetic orders were first compared, the lowest one's relaxation strains the crystal by up to 1.1% and shifts atoms by up to 0.07 Å."]}, "run_times": {"this_property": ["r²SCAN single point with band energies, 19 runs (16 atoms, 480 k-points, spin-polarised): from 20 s (bands at 84 k-points) to 52 s (bands at 448 k-points) on 16 vCPUs (AMD EPYC), summing to 12 min.", "BoltzTraP2, band interpolation and Boltzmann transport, 4 runs (16 atoms): from 5 s (16 bands, 84 irreducible k-points) to 15 s (18 bands, 1,344 irreducible k-points) on 4 vCPUs (AMD EPYC), summing to 31 s.", "BoltzTraP2, band interpolation and Boltzmann transport (16 atoms, 18 bands, 3,528 irreducible k-points): 48 s on 32 vCPUs (AMD EPYC).", "Together these used 3.7 vCPU-hours."]}}